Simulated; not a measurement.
{"formula": "Li6FeV3(PO4)6", "space_group": "P1", "property": "orbital make-up of the electronic states", "method": {"name": "r²SCAN+U (U = 2.5 eV on Fe and 1 eV on V), with Löwdin's projections of the states", "program": "our DFT code", "known_error": "In our tests on eleven compounds of Cr to Ni, VASP's U, which acts on other orbitals than our DFT code's, gave the d states 1 to 9 points more of the valence edge, in one made the lowest empty state another band's, and moved the d states' centre up by up to 0.4 eV and the anion's p down by up to 0.6 in the five where those were compared, while another choice of orbitals often changes a share by 10 to 60% of itself."}, "notes": ["Our DFT code projects the states on free atoms' orbitals, made orthogonal by Löwdin's method, and our own script averages over energy, so counts and shares are approximate.", "A shell's centre is the mean energy of the middle 80% of its filled states, over all its element's atoms, and its marks are the means around their 10% and 90% points. Its count includes its share of the bonds, so a formally empty shell has one too.", "What a shell has below the lowest energy that is counted, as in the 2s bands of N, O and F, is left out, so its count can be short.", "Energies are from the valence-band top, and states are counted down to −12 eV. A shell may have gaps between its marks, so its centre is a mean and needn't be a level. Weight in a distant band can pull a mark far out, and the centre too.", "The U lowers the filled states of the shell that it acts on and raises the empty ones, so these figures depend on its size.", "The shares of the highest filled and the lowest empty state are means over any states that are degenerate with them. Those within 0.3 eV can differ, since a flatter band nearby can outweigh that state.", "The rest of the states lies in shells that aren't named, such as most elements' outer s, or in no orbital, as between the atoms. Most metals' empty p shells aren't projected on, so their neighbours' counts and shares take in part of that weight.", "The remaining notes are on the crystal's structure and ground state.", "In our tests on oxides, the gap in r²SCAN with a U missed measured ones by 0.5 eV on average, and was about as often too wide as too narrow.", "r²SCAN+U can choose the wrong magnetic order, or give one to a crystal that really has none."], "caution": "The crystal's structure or ground state is in some doubt; see the notes after the results.", "structure": {"cell": {"a": 8.423, "b": 8.448, "c": 8.575, "alpha": 119.05, "beta": 90.54, "gamma": 118.42}, "sites": [["Li", "1a", 0, 0, 0], ["Li", "1a", 0.0293, 0.3629, 0.9228], ["Li", "1a", 0.1087, 0.7518, 0.3614], ["Li", "1a", 0.4887, 0.0088, 0.2517], ["Li", "1a", 0.5684, 0.3976, 0.6906], ["Li", "1a", 0.6003, 0.7592, 0.6158], ["Fe", "1a", 0.9452, 0.5922, 0.6681], ["V", "1a", 0.1608, 0.1621, 0.4488], ["V", "1a", 0.4349, 0.5966, 0.1658], ["V", "1a", 0.6539, 0.1661, 0.9427], ["P", "1a", 0.0434, 0.3711, 0.2565], ["P", "1a", 0.253, 0.1043, 0.7836], ["P", "1a", 0.3425, 0.6533, 0.8301], ["P", "1a", 0.5526, 0.3885, 0.3575], ["P", "1a", 0.7477, 0.0971, 0.5478], ["P", "1a", 0.8472, 0.6622, 0.0654], ["O", "1a", 0.0352, 0.8513, 0.2229], ["O", "1a", 0.1224, 0.9147, 0.802], ["O", "1a", 0.1178, 0.2502, 0.2838], ["O", "1a", 0.1334, 0.58, 0.7887], ["O", "1a", 0.1844, 0.0297, 0.5782], ["O", "1a", 0.1893, 0.5453, 0.2245], ["O", "1a", 0.2366, 0.2931, 0.9231], ["O", "1a", 0.3595, 0.4647, 0.6916], ["O", "1a", 0.4081, 0.7274, 0.0356], ["O", "1a", 0.4057, 0.2136, 0.3886], ["O", "1a", 0.4614, 0.1754, 0.821], ["O", "1a", 0.4784, 0.5108, 0.332], ["O", "1a", 0.475, 0.8436, 0.8134], ["O", "1a", 0.5599, 0.9073, 0.3903], ["O", "1a", 0.6006, 0.2582, 0.1908], ["O", "1a", 0.6742, 0.6471, 0.1232], ["O", "1a", 0.7193, 0.5702, 0.5438], ["O", "1a", 0.7464, 0.299, 0.6024], ["O", "1a", 0.7537, 0.0728, 0.7157], ["O", "1a", 0.8415, 0.6863, 0.8977], ["O", "1a", 0.848, 0.4594, 0.0101], ["O", "1a", 0.8764, 0.1893, 0.0711], ["O", "1a", 0.9208, 0.1116, 0.4901], ["O", "1a", 0.996, 0.5031, 0.4235]], "relaxed_in": "r²SCAN+U (U = 2.5 eV on Fe and 1 eV on V)", "starting_structure": "a calculated one from the Alexandria database"}, "values": {"filled_shells": {"Fe 3d": {"electrons_per_atom": 5.6, "centre_eV": -7.4, "lower_mark_eV": -9.4, "upper_mark_eV": -3.6}, "V 3d": {"electrons_per_atom": 3.0, "centre_eV": -2.38, "lower_mark_eV": -7.2, "upper_mark_eV": -0.2}, "P 3p": {"electrons_per_atom": 1.0, "centre_eV": -6.79, "lower_mark_eV": -7.9, "upper_mark_eV": -4.3}, "O 2p": {"electrons_per_atom": 5.1, "centre_eV": -4.53, "lower_mark_eV": -8.0, "upper_mark_eV": -2.3}}, "shares_within_0.3_eV_of_the_valence_band_top_percent": {"V 3d": 74, "O 2p": 23, "P 3p": 1, "the rest": 2}, "shares_within_0.3_eV_of_the_conduction_band_bottom_percent": {"Fe 3d": 81, "V 3d": 9, "O 2p": 7, "P 3p": 1, "the rest": 1}, "shares_of_the_highest_filled_state_percent": {"V 3d": 69, "O 2p": 27, "Fe 3d": 1, "P 3p": 1, "the rest": 2}, "shares_of_the_lowest_empty_state_percent": {"Fe 3d": 88, "O 2p": 6, "V 3d": 4, "P 3p": 1, "the rest": 2}, "other_spins_edge_below_the_valence_band_top_eV": 1.81, "other_spins_edge_above_the_conduction_band_bottom_eV": 1.55, "top_and_bottom_have_opposite_spins": false}, "ground_state": {"method": "r²SCAN+U", "program": "our DFT code", "energy_above_hull_meV_per_atom": 25, "magnetic_order": "ferrimagnetic", "kind_of_order_is_decided_in_this_method": false}, "notes_on_the_results": {"notes": ["The remaining notes are on the crystal's structure and ground state.", "The magnetic order is undecided, since the lowest states are too close to rank with confidence.", "The gap depends on the order: in r²SCAN+U and on the same k-points, another state, with opposed spins and no net moment, has a gap that is 0.09 eV wider.", "The electrons with a U may settle in several states, and this is the lowest that a search found in this cell."]}, "run_times": {"this_property": ["Our DFT code, r²SCAN+U single point with density of states (40 atoms, 4×4×4 k-mesh, 576-point k-mesh for the density of states, spin-polarised): 20 min on 16 vCPUs (Intel Xeon)."]}}